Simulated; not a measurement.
{"formula": "Sr5CaTe6", "space_group": "C2/m", "property": "Seebeck coefficient against doping and temperature", "of": {"carriers": "holes"}, "method": {"name": "Boltzmann equation at a constant relaxation time, on HSE06's bands with spin–orbit coupling, as our own script fitted them to its levels and r²SCAN's", "program": "The DFT code and BoltzTraP2 26.3.1", "known_error": "In our only tests with gaps over 1 eV in r²SCAN, on three oxides and TiCoSb, whose gaps reach 2.2 eV, it fell short of all 14 measured coefficients, typically by a third."}, "notes": ["BoltzTraP2 interpolated the bands from 420 k-points that symmetry leaves distinct, and misses further points near the edges by about 2 meV.", "Each mass is that of one parabolic band with as many holes and the same conductivity or Seebeck coefficient.", "The values without an axis are for grains of all orientations side by side. In so low a symmetry the axes are the conductivity's principal ones, which are found anew at each doping and temperature.", "While one sign of carrier conducts, the coefficient depends on how the relaxation time changes with energy, and not on its length. The second set of values has scattering in proportion to the density of states, which in doped crystals missed measurements by more, nearly always falling short, and sometimes had the wrong sign.", "The highest power factor is sought among the dopings of 10¹⁷ to 10²¹ per cm³ that give the coefficient the carriers' own sign, and leave the Fermi level within 0.5 eV of the gap.", "Doping only moves the Fermi level in the static crystal's bands, which is crude at 10²¹ per cm³. Phonon drag and polarons are left out, and whether the crystal can be so doped or so heated isn't calculated.", "The remaining notes are on the crystal's structure and ground state.", "The gap in r²SCAN+rVV10 is typically 20 to 30% too narrow, by our tests.", "With spin–orbit coupling a gap in r²SCAN+rVV10 is usually too narrow, so it needn't be nearer the real one than the gap without."], "structure": {"cell": {"a": 8.102, "b": 14.033, "c": 8.101, "beta": 109.48}, "sites": [["Sr", "2a", 0, 0, 0], ["Sr", "4g", 0, 0.3318, 0], ["Sr", "4h", 0, 0.1662, 0.5], ["Ca", "2d", 0, 0.5, 0.5], ["Te", "4i", 0.2561, 0, 0.7462], ["Te", "8j", 0.2449, 0.3368, 0.7455]], "relaxed_in": "r²SCAN+rVV10", "starting_structure": "a calculated one from the Alexandria database"}, "values": {"net_doping_per_cm3": [1e+18, 1e+19, 1e+20, 1e+21], "seebeck_coefficient_microvolt_per_K": {"300 K": [454, 261, 102, 26], "600 K": [550, 353, 170, 52], "900 K": [605, 408, 218, 75]}, "seebeck_coefficient_with_scattering_by_density_of_states_microvolt_per_K": {"300 K": [396, 206, 68, 5], "600 K": [492, 297, 121, 12], "900 K": [545, 348, 161, 22]}, "seebeck_coefficient_by_axis_microvolt_per_K": {"best conducting": {"300 K": [453, 261, 102, 28], "600 K": [550, 353, 169, 54], "900 K": [605, 407, 218, 78]}, "second": {"300 K": [454, 260, 102, 27], "600 K": [550, 353, 170, 52], "900 K": [605, 407, 217, 73]}, "third": {"300 K": [454, 262, 102, 25], "600 K": [550, 353, 170, 51], "900 K": [606, 408, 218, 75]}}, "conductivity_over_relaxation_time_1e18_per_ohm_m_s": {"300 K": [0.055, 0.54, 5.1, 37], "600 K": [0.051, 0.51, 4.9, 36], "900 K": [0.047, 0.47, 4.6, 35]}, "conductivity_over_relaxation_time_by_axis_1e18_per_ohm_m_s": {"best conducting": {"300 K": [0.055, 0.54, 5.1, 38], "600 K": [0.051, 0.51, 4.9, 37], "900 K": [0.047, 0.47, 4.6, 36]}, "second": {"300 K": [0.055, 0.54, 5.1, 37], "600 K": [0.051, 0.51, 4.9, 36], "900 K": [0.047, 0.47, 4.6, 35]}, "third": {"300 K": [0.054, 0.54, 5.1, 37], "600 K": [0.051, 0.5, 4.9, 36], "900 K": [0.047, 0.47, 4.6, 35]}}, "fermi_level_below_the_valence_band_top_eV": {"300 K": [-0.07, -0.01, 0.1, 0.4], "600 K": [-0.2, -0.08, 0.07, 0.39], "900 K": [-0.35, -0.17, 0.03, 0.37]}, "conductivity_mass_in_electron_masses": {"300 K": [0.52, 0.52, 0.55, 0.76], "600 K": [0.55, 0.56, 0.58, 0.77], "900 K": [0.6, 0.6, 0.62, 0.81]}, "seebeck_mass_in_electron_masses": {"300 K": [0.74, 0.74, 0.79, 0.88], "600 K": [0.77, 0.78, 0.79, 0.88], "900 K": [0.79, 0.79, 0.8, 0.87]}, "highest_power_factor_over_relaxation_time_1e10_W_per_m_K2_s": {"300 K": 5.4, "600 K": 14, "900 K": 25}, "doping_at_that_power_factor_per_cm3": {"300 K": 7e+19, "600 K": 1e+20, "900 K": 3e+20}, "seebeck_coefficient_at_that_power_factor_microvolt_per_K": {"300 K": 122, "600 K": 143, "900 K": 145}, "gap_of_these_bands_eV": 2.12}, "ground_state": {"method": "r²SCAN+rVV10", "program": "dft", "energy_above_hull_meV_per_atom": 6, "magnetic_order": "none"}, "notes_on_the_results": {"notes": ["The bands are r²SCAN's, corrected by a fit to HSE06's own levels at 35 k-points. Near the edges the fit misses a point that is left out of it by about 5 meV, on average.", "The bands have a gap of 2.12 eV, against a gap of 1.82 eV in r²SCAN with spin–orbit coupling.", "Within 0.3 eV of their top, the valence bands have maxima at Γ (one valley, shared by 2 bands)."]}, "run_times": {"this_property": ["r²SCAN single point, 2 runs (12 atoms): 16 s (3×3×3 k-mesh) and 33 s (96 k-points) on 4 vCPUs (AMD EPYC).", "r²SCAN single point with band energies, 2 runs (12 atoms, 3×3×3 k-mesh): 16 s (bands at 72 k-points) and 17 s (bands at 75 k-points) on 16 vCPUs (AMD EPYC).", "r²SCAN+SOC single point with band energies, 9 runs (12 atoms, 3×3×3 k-mesh): from 11 s (bands at 5 k-points) to 60 s (bands at 86 k-points) on 16 vCPUs, summing to 6.1 min.", "Gaussian-process model of a hybrid's correction to the bands, 3 runs: 1 to 2 s each on 4 vCPUs (Intel Xeon), summing to 5 s.", "HSE06+SOC single point with band energies, 2 runs (12 atoms, 8 k-points, light settings): 85 s (bands at 12 k-points) and 2.0 min (bands at 18 k-points) on 32 vCPUs (AMD EPYC).", "BoltzTraP2, band interpolation and Boltzmann transport (12 atoms, 9 bands, 420 irreducible k-points): 4 s on 4 vCPUs (Intel Xeon).", "BoltzTraP2, band interpolation and search for valleys (12 atoms, 9 bands, 420 irreducible k-points): 3 s on 4 vCPUs (Intel Xeon).", "Together these used 3.6 vCPU-hours."]}}